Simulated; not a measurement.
{"formula": "RhPd2Cu", "space_group": "P4/mmm", "property": "band gap", "method": {"name": "HSE06, without phonons or spin–orbit coupling", "program": "dft", "known_error": "In our tests HSE06 closed several narrow gaps, of up to 0.3 eV, and an optical one of 0.75 eV. A zero can also be false where the real crystal has a lower symmetry."}, "notes": ["The remaining notes are on the crystal's structure and ground state.", "r²SCAN can give a metal moments that are too large, or that the real one lacks, and can choose the wrong order."], "caution": "The crystal's structure or ground state is in some doubt; see the notes after the results.", "values": {"band_gap_eV": 0.0}, "structure": {"cell": {"a": 2.738, "c": 7.413}, "sites": [["Rh", "1a", 0, 0, 0], ["Pd", "2h", 0.5, 0.5, 0.2611], ["Cu", "1b", 0, 0, 0.5]], "relaxed_in": "r²SCAN", "starting_structure": "a calculated one from the Alexandria database"}, "ground_state": {"method": "r²SCAN", "program": "dft", "energy_above_hull_meV_per_atom": 58, "band_gap_eV": 0.0, "magnetic_order": "ferromagnetic"}, "notes_on_the_results": {"notes": ["Neither spin has a gap at the Fermi level in HSE06.", "The remaining notes are on the crystal's structure and ground state.", "The ground state leaves out spin–orbit coupling, which is strong on Rh, and can change or remove the moments, and with them the order and any gap."]}, "run_times": {"this_property": ["HSE06 single point with band energies (4 atoms, 288 k-points, bands at 8 k-points, spin-polarised): 25 s on 16 vCPUs (AMD EPYC).", "HSE06 single point (4 atoms, 288 k-points, spin-polarised): 19 s on 16 vCPUs (AMD EPYC).", "Together these used 12 vCPU-minutes."]}}